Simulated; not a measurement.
{"step": "MoBr4* + SiCl3* → MoBr3* + SiBrCl3*", "face": "Mo₃Si(110)", "about": "Part of a network of reactions for the thermal atomic layer deposition of Mo3Si on itself. The slab was cut from the crystal at rev-vdW-DF2's lattice (a = 4.891 Å), and is 6.7 Å thick, with its lowest 44% of atoms held and Si outermost. In rev-vdW-DF2 it had the lowest surface energy of 15 endings of 5 low-index faces that aren't polar, each in its smallest cell, at chemical potentials midway between those of the film's equilibria with its two neighbouring solids. In rev-vdW-DF2's tests of this slab with Cl, CO and an adatom, a finer k-mesh than the energies' moved an energy of adsorption by up to 0.008 eV (0.5%), a wider cell (where the site was the same) by 0.005 eV (0.3%), and more held layers by 0.05 eV (3.1%), where the percentages are of those energies' mean size.", "method": "Plane-wave PAW DFT in our DFT code. rev-vdW-DF2 made the structures and vibrations, from starts that learned potentials proposed, and r²SCAN+rVV10, optB88-vdW and RPBE are single points on those structures. optB88-vdW is close kin to rev-vdW-DF2, so their agreement shows little, and RPBE has no dispersion, so it binds large fragments too weakly. A star marks what is adsorbed. Each fragment is alone in its cell on a clean face, where a film that grows is crowded and rough. Energies are electronic, with no zero-point energy unless they say so. The slab is Mo48Si24, with its lowest 32 atoms held, in a cell of 1.35 nm² by 25 Å, with a dipole correction. Its k-mesh is 2×2 shifted for structures and 3×3 shifted for energies, which are extrapolated from a Gaussian smearing of 0.2 eV. Each energy had a search for lower electronic states. rev-vdW-DF2's also tested for a magnet, and the other methods have spin only where it found one. Wavenumbers are with the slab held still, so by the reduced mass the stretch of a bond to one of its atoms is too low, by up to about half where that atom is much the lighter. Reactants and products are each at their lowest found, and apart, from runs that aren't among those timed here. For a metal complex that any cycle doses, a whole silane, H2, O2, O3 and N2O, that is only among the forms in which it lands from the gas. Atoms count as bonded within 1.22 times the sum of their covalent radii plus 0.1 Å, and hollows of different stacking aren't told apart.", "search": "The learned potential PET-MAD began 18 scans and 40 guesses with the bonds half made, and refined the lowest, which it also tried at 24 other places. Another learned potential climbed from 32 copies of the lowest tops. DFT tried 3 of the lowest paths, and a lower one may exist. Moves between sites and conformers are taken to be faster than the step. One calculator jumped between all these structures, which is the likely cause of any warning on its trajectory's energy.", "known_errors": ["Against 15 barriers of small molecules on Ru, Rh, Ir and NiAl, derived from measurements (three are those of functionals that match molecular beams, one of them RPBE), the mean absolute error was 0.41 eV (46% of the mean size) in rev-vdW-DF2, 0.50 (55%) in r²SCAN+rVV10, 0.35 (39%) in optB88-vdW and 0.16 (18%) in RPBE. On average rev-vdW-DF2 put the 7 from the gas 0.56 eV (77%) too low, the 5 splittings on the surface 0.29 eV (31%) too low and the 3 recombinations 0.28 eV (22%) too high. In rev-vdW-DF2, 29 differences between them of over 0.2 eV (0.87 on average) were 58% off, and 86% had the right sign. So rev-vdW-DF2 missed our pass mark (0.2 eV and 25%, with differences under 50% off and 85% right in sign). RPBE met it. Trends between faces are barely tested. No measured case had a halogen, a precursor or a large ligand, or was on Mo or a silicide.", "In all 26 whole reactions that were checked against tabulated enthalpies (of metal halides, carbonyls and RuO₄), all four methods put the way from the gaseous precursor to the film too far uphill, by a mean 1.6 to 1.9 eV a molecule (47% to 57% of the mean size). Their spread doesn't show this error, and how it's shared among the steps is unknown.", "A random 162 steps were searched again on PET-MAD alone, about three times as hard and from another seed. In rev-vdW-DF2 its top was over 0.1 eV lower (about 14% of a typical barrier) in 24, and that much higher in 11. Only 10 of the lower ones were converged saddles that lead to the products, and those were at most 0.5 eV lower.", "As a test of the program alone, VASP made r²SCAN+rVV10 single points on the same structures for 1099 steps of smaller fragments without spin. Its barriers differed from our DFT code's by a mean 0.004 eV (0.6% of their mean size), and by at most 0.03."], "outcome": "The top is a saddle that was converged on DFT's forces, with a negative curvature along its mode. DFT relaxations from its two sides gave the structures before and after it. Those could stop at 0.05 eV/Å, so either may be a shelf and no true minimum.", "top_above_the_reactants_eV": {"rev-vdW-DF2": 0.91, "r²SCAN+rVV10": 0.84, "optB88-vdW": 0.9, "RPBE": 0.97, "range": "0.13 eV, 14% of their mean size (0.07 eV without RPBE)"}, "reaction_energy_eV": {"rev-vdW-DF2": 0.79, "r²SCAN+rVV10": 0.64, "optB88-vdW": 0.8, "RPBE": 0.54, "range": "0.26 eV, 38% of their mean size (0.16 eV without RPBE)", "signs": "agree"}, "rates": {"about": "By transition-state theory, at kT/h over the highest in free energy of the top and the two sides, with no tunnelling, diffusion or count of equivalent paths. Where two fragments meet, a constant is per site, and is to be multiplied by both coverages. The adsorbate's atoms vibrate harmonically on a rigid slab, with imaginary modes and those under 50 cm⁻¹ raised to that, which understates the entropy of what is loosely bound.", "°C": [200, 300, 400], "forward": {"rev-vdW-DF2_zero_point_change_to_the_top_eV": 0.0, "rev-vdW-DF2_prefactor_over_the_top_at_300_°C_per_s": "4.4e+12", "log10_rate_constant_per_s": {"rev-vdW-DF2": [3.0, 4.7, 5.9], "r²SCAN+rVV10": [3.7, 5.3, 6.4], "optB88-vdW": [3.1, 4.8, 5.9], "RPBE": [2.4, 4.2, 5.4], "range": [1.3, 1.1, 1.0], "range_without_RPBE": [0.7, 0.6, 0.5]}}, "backward": {"rev-vdW-DF2_zero_point_change_to_the_top_eV": -0.02, "rev-vdW-DF2_prefactor_over_the_top_at_300_°C_per_s": "6.5e+11", "log10_rate_constant_per_s": {"rev-vdW-DF2": [10.7, 10.9, 11.0], "r²SCAN+rVV10": [9.8, 10.2, 10.4], "optB88-vdW": [10.9, 11.1, 11.2], "RPBE": [7.4, 8.2, 8.7], "range": [3.5, 2.9, 2.5], "range_without_RPBE": [1.1, 0.9, 0.8]}}}, "in_rev-vdW-DF2": {"apart": {"MoBr4*": "Mo to 3 Mo and 1 Si; Br to 1 Mo (×2); Br to 1 Si (×2)", "SiCl3*": "Si to 1 Mo; Cl to 1 Mo", "MoBr3*": "Mo to 4 Mo and 2 Si; Br to 1 Mo (×2); Br to 1 Mo and 1 Si", "SiBrCl3*": "Br to 1 Mo"}, "along_the_path": {"before": {"eV_against_the_top_on_the_structures_mesh": -0.15, "parting_Mo1–Br2_Å": 2.56, "forming_Br2–Si7_Å": 4.62, "bonded": "Mo to 2 Mo and 2 Si; Br to 1 Si (×2); Br to 1 Mo (×2); Cl to 1 Mo; Si to 1 Si"}, "top": {"eV_against_the_top_on_the_structures_mesh": 0.0, "parting_Mo1–Br2_Å": 3.12, "forming_Br2–Si7_Å": 4.39, "bonded": "Mo to 2 Mo and 2 Si; Br to 1 Si; Br to 1 Mo and 1 Si; Br to 1 Mo; Cl to 1 Mo (×2); Si to 1 Si"}, "after": {"eV_against_the_top_on_the_structures_mesh": -0.38, "parting_Mo1–Br2_Å": 4.13, "forming_Br2–Si7_Å": 2.62, "bonded": "Mo to 2 Mo and 2 Si; Br to 1 Mo (×2); Br to 1 Mo and 1 Si; Cl to 1 Mo (×2); Si to 1 Si"}}, "at_the_top": {"bonds_to_the_slab_Å": {"Mo1–Si(s)": [2.46, 2.79], "Mo1–Mo(s)": [2.67, 2.68], "Br2–Si(s)": [2.42], "Br3–Mo(s)": [2.76], "Br3–Si(s)": [2.85], "Br4–Mo(s)": [2.71], "Cl6–Mo(s)": [2.73], "Si7–Si(s)": [2.31], "Cl8–Mo(s)": [2.83]}, "own_bonds_Å": {"Mo1–Br2": 3.12, "Mo1–Br3": 2.58, "Mo1–Br4": 2.57, "Mo1–Br5": 2.5, "Cl6–Si7": 2.13, "Si7–Cl8": 2.13, "Si7–Cl9": 2.05}, "bader_charge_e": -1.48, "bader_charges_e": {"Mo1": 0.82, "Br2": -0.55, "Br3": -0.42, "Br4": -0.42, "Br5": -0.47, "Cl6": -0.7, "Si7": 1.66, "Cl8": -0.7, "Cl9": -0.7}, "work_function_eV": {"clean": 4.7, "with_it": 5.26}, "d_band_centre_of_the_bonded_atoms_when_clean_eV": -0.28, "largest_move_of_a_slab_atom_Å": 0.16, "wavenumbers_cm-1": "36i 26 33 41 43 58 63 69 75 90 97 100 119 123 126 135 142 154 159 167 173 242 250 250 428 446 547", "structure_Å": "Mo1 0.00 0.00 1.68; Br2 -3.03 -0.36 2.32; Br3 -0.51 2.50 2.02; Br4 0.10 -2.53 2.09; Br5 1.29 0.25 3.81; Cl6 -8.01 3.81 2.19; Si7 -6.20 2.69 2.21; Cl8 -4.68 4.18 2.34; Cl9 -6.12 1.65 3.98; Mo(s) 0.18 -1.61 -0.45; Mo(s) -0.59 1.40 -0.52; Si(s) -2.18 -0.72 0.08; Si(s) 1.82 0.53 0.10; Si(s) -2.27 3.35 -0.06; Mo(s) -7.78 4.05 -0.52; Si(s) -6.14 1.96 0.02; Mo(s) -4.63 4.25 -0.50"}}, "notes": ["SiBrCl3* is taken as it lands from the gas, with no full bond from its Si to the slab. A form with one may be much lower, and may be the one in which it lands on another face."], "notes_on_the_results": {"doubts": ["The minimum just after the top lies 0.30 eV below the products apart, so the way back from there is that much higher."]}, "run_times": ["a search for a fragment's poses with the learned potential PET-MAD (77 atoms): 1,375 s on 16 vCPUs (AMD EPYC).", "a search for a step's saddles with the learned potential PET-MAD (81 atoms): 1,548 s on 16 vCPUs (Intel Xeon).", "rev-vdW-DF2 search for a saddle and its ends in our DFT code, with the learned potential PET-MAD choosing the steps, 2 runs (81 atoms): 769 to 2,837 s each on 16 vCPUs (AMD EPYC, Intel Xeon).", "rev-vdW-DF2 relaxation of a slab in our DFT code (72 atoms): 31 s on 16 vCPUs (AMD EPYC).", "rev-vdW-DF2 single point on a slab in our DFT code, with a search for lower electronic states, 3 runs (72 to 81 atoms): 15 to 389 s each on 16 vCPUs (AMD EPYC).", "r²SCAN+rVV10 single point on a slab in our DFT code, with a search for lower electronic states, 2 runs (72 to 81 atoms): 108 to 218 s each on 16 vCPUs (AMD EPYC).", "optB88-vdW single point on a slab in our DFT code, with a search for lower electronic states, 2 runs (72 to 81 atoms): 43 to 81 s each on 16 vCPUs (AMD EPYC).", "RPBE single point on a slab in our DFT code, with a search for lower electronic states, 2 runs (72 to 81 atoms): 35 to 48 s each on 16 vCPUs (AMD EPYC).", "searches for saddles and their ends with a learned potential, and not DFT (81 atoms): 26 s on one shared H100.", "rev-vdW-DF2 force constants of an adsorbate by finite differences in our DFT code, 2 runs (81 atoms): 944 to 1,237 s each on 16 vCPUs (AMD EPYC)."]}